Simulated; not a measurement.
{"material": "amorphous Y₀.₇Ta₀.₃O₁.₈ on 4H-SiC", "family": "amorphous insulators on GaN and silicon carbide", "design": {"channel": "4H-SiC", "host": "Y", "guest": "Ta", "share": 0.3, "nitrogen": 0}, "what": "one periodic stack of partly crystallised Y₀.₇Ta₀.₃O₁.₈ and 4H-SiC(0001), with two interfaces", "formula": "Ta10Y24C120H24O73Si120", "method": "Quenched from the melt with the learned potential PET-MAD, and partly relaxed in r²SCAN with the channel's inner planes held. The barriers use this stack's line-up, HSE06 edges for the channel, and dielectric-dependent PBE0 edges for the vibrating glass. The channel is two mirrored halves, whose backs are capped with hydrogen and face each other across a gap.", "check_against_measurements": {"summary": "Barriers for holes were compared with 18 photoemission values from three groups, mostly of simple oxides on GaN. A change of insulator within one group's values was 0.63 eV off, against 1.03 eV for predicting no change, but among the metal oxides alone it was hardly better than predicting no change. Barriers for electrons failed the same check (1.6 eV off, no better than no change), and oxynitrides, the interface's own dipole and the other properties are unchecked.", "properties": {"barrier for holes": {"bar": "missed, with an error in a change of 0.63 eV, where 0.5 was allowed and predicting no change gives 1.03", "least_change_taken_as_resolved": "0.65 eV"}}, "failed": {"barrier for electrons": "an error in a change of 1.63 eV, against a bar of 0.50 and 1.60 for predicting no change"}}, "known_limit": "Against 12 measured cases on GaN and SiC, ten of this method's conduction edges were within about 0.8 eV, as often high as low. MgO's was about 3 eV too low, and that of an oxide of Al and Ti 1.5 eV too high. So a change in the barrier for electrons between insulators was no better than predicting none.", "caveats": ["By our own rule, a cell is partly crystallised if its cations' strongest Bragg peak is over half a perfect crystal's. Glassy ones have 0.15 to 0.4 of it, and some lie between.", "The hybrid's gaps of these glasses can miss those of real films by about 2 eV either way. Silica's is 9.9 eV against a measured 8.9 (Afanas'ev and Stesmans, 2000), and MgO's barriers on GaN are 2.3 eV for holes and 0.1 for electrons, against a measured 1.2 and 2.8 (Supardan and colleagues, 2019)."], "quench_ps": 13.8, "partly_crystallised": true, "strongest_bragg_peak_of_the_cations": 0.662, "barriers_ev": {"electrons": -0.041, "holes": 2.777}, "r2scan_gap_at_one_k_point_ev": 2.325, "largest_force_left_ev_angstrom": 0.042, "structure_from_learned_potential": {"lattice_angstrom": [[9.228, 5.328, 0.0], [-9.228, 5.328, 0.0], [0.0, 0.0, 44.723]], "sites_fractional": [["Si", 0.9977, 0.4912, 0.6131], ["Si", 0.1635, 0.832, 0.6129], ["Si", 0.0034, 0.0082, 0.6133], ["Si", 0.1743, 0.3361, 0.6125], ["Si", 0.3287, 0.6667, 0.6138], ["Si", 0.3332, 0.167, 0.6128], ["Si", 0.5038, 0.5084, 0.6133], ["Si", 0.6734, 0.8358, 0.6126], ["Si", 0.4979, 0.9994, 0.614], ["Si", 0.6652, 0.3365, 0.614], ["Si", 0.8387, 0.6673, 0.6146], ["Si", 0.8281, 0.1644, 0.6127], ["C", 0.1622, 0.6644, 0.5992], ["C", 0.3322, 0.9986, 0.5994], ["C", 0.1697, 0.1688, 0.5983], ["C", 0.3356, 0.5046, 0.5986], ["C", 0.5014, 0.8338, 0.6002], ["C", 0.4992, 0.3366, 0.5995], ["C", 0.6729, 0.6691, 0.5992], ["C", 0.8348, 0.0026, 0.5985], ["C", 0.6631, 0.1672, 0.5993], ["C", 0.8345, 0.4997, 0.5996], ["C", 0.0002, 0.8369, 0.5996], ["C", 0.0009, 0.3285, 0.5991], ["Si", 0.1656, 0.6661, 0.5568], ["Si", 0.3332, 0.9997, 0.5568], ["Si", 0.1671, 0.1669, 0.5564], ["Si", 0.3337, 0.5009, 0.5566], ["Si", 0.5002, 0.8335, 0.5572], ["Si", 0.4998, 0.334, 0.557], ["Si", 0.668, 0.6669, 0.5568], ["Si", 0.8336, 0.0005, 0.5564], ["Si", 0.6657, 0.1666, 0.5569], ["Si", 0.8334, 0.5001, 0.557], ["Si", 0.9997, 0.8338, 0.557], ["Si", 0.0001, 0.3324, 0.5567], ["C", 0.1667, 0.5, 0.5425], ["C", 0.3333, 0.8333, 0.5425], ["C", 0.1667, 1.0, 0.5425], ["C", 0.3333, 0.3333, 0.5425], ["C", 0.5, 0.6667, 0.5425], ["C", 0.5, 0.1667, 0.5425], ["C", 0.6667, 0.5, 0.5425], ["C", 0.8333, 0.8333, 0.5425], ["C", 0.6667, 1.0, 0.5425], ["C", 0.8333, 0.3333, 0.5425], ["C", 0.0, 0.6667, 0.5425], ["C", 0.0, 0.1667, 0.5425], ["Si", 0.1667, 0.5, 0.5002], ["Si", 0.3333, 0.8333, 0.5002], ["Si", 0.1667, 1.0, 0.5002], ["Si", 0.3333, 0.3333, 0.5002], ["Si", 0.5, 0.6667, 0.5002], ["Si", 0.5, 0.1667, 0.5002], ["Si", 0.6667, 0.5, 0.5002], ["Si", 0.8333, 0.8333, 0.5002], ["Si", 0.6667, 1.0, 0.5002], ["Si", 0.8333, 0.3333, 0.5002], ["Si", 0.0, 0.6667, 0.5002], ["Si", 0.0, 0.1667, 0.5002], ["C", 0.1667, 0.6667, 0.4861], ["C", 0.3333, 0.0, 0.4861], ["C", 0.1667, 0.1667, 0.4861], ["C", 0.3333, 0.5, 0.4861], ["C", 0.5, 0.8333, 0.4861], ["C", 0.5, 0.3333, 0.4861], ["C", 0.6667, 0.6667, 0.4861], ["C", 0.8333, 0.0, 0.4861], ["C", 0.6667, 0.1667, 0.4861], ["C", 0.8333, 0.5, 0.4861], ["C", 0.0, 0.8333, 0.4861], ["C", 0.0, 0.3333, 0.4861], ["Si", 0.1667, 0.6667, 0.4439], ["Si", 0.3333, 0.0, 0.4439], ["Si", 0.1667, 0.1667, 0.4439], ["Si", 0.3333, 0.5, 0.4439], ["Si", 0.5, 0.8333, 0.4439], ["Si", 0.5, 0.3333, 0.4439], ["Si", 0.6667, 0.6667, 0.4439], ["Si", 0.8333, 0.0, 0.4439], ["Si", 0.6667, 0.1667, 0.4439], ["Si", 0.8333, 0.5, 0.4439], ["Si", 0.0, 0.8333, 0.4439], ["Si", 0.0, 0.3333, 0.4439], ["C", 1.0, 0.5, 0.4299], ["C", 0.1667, 0.8333, 0.4299], ["C", 0.0, 0.0, 0.4299], ["C", 0.1667, 0.3333, 0.4299], ["C", 0.3333, 0.6667, 0.4299], ["C", 0.3333, 0.1667, 0.4299], ["C", 0.5, 0.5, 0.4299], ["C", 0.6667, 0.8333, 0.4299], ["C", 0.5, 1.0, 0.4299], ["C", 0.6667, 0.3333, 0.4299], ["C", 0.8333, 0.6667, 0.4299], ["C", 0.8333, 0.1667, 0.4299], ["Si", 1.0, 0.5, 0.3876], ["Si", 0.1667, 0.8333, 0.3876], ["Si", 0.0, 0.0, 0.3876], ["Si", 0.1667, 0.3333, 0.3876], ["Si", 0.3333, 0.6667, 0.3876], ["Si", 0.3333, 0.1667, 0.3876], ["Si", 0.5, 0.5, 0.3876], ["Si", 0.6667, 0.8333, 0.3876], ["Si", 0.5, 1.0, 0.3876], ["Si", 0.6667, 0.3333, 0.3876], ["Si", 0.8333, 0.6667, 0.3876], ["Si", 0.8333, 0.1667, 0.3876], ["C", 0.1667, 0.6667, 0.3735], ["C", 0.3333, 0.0, 0.3735], ["C", 0.1667, 0.1667, 0.3735], ["C", 0.3333, 0.5, 0.3735], ["C", 0.5, 0.8333, 0.3735], ["C", 0.5, 0.3333, 0.3735], ["C", 0.6667, 0.6667, 0.3735], ["C", 0.8333, 0.0, 0.3735], ["C", 0.6667, 0.1667, 0.3735], ["C", 0.8333, 0.5, 0.3735], ["C", 0.0, 0.8333, 0.3735], ["C", 0.0, 0.3333, 0.3735], ["H", 0.1667, 0.6667, 0.3495], ["H", 0.3333, 0.0, 0.3495], ["H", 0.1667, 0.1667, 0.3495], ["H", 0.3333, 0.5, 0.3495], ["H", 0.5, 0.8333, 0.3495], ["H", 0.5, 0.3333, 0.3495], ["H", 0.6667, 0.6667, 0.3495], ["H", 0.8333, 0.0, 0.3495], ["H", 0.6667, 0.1667, 0.3495], ["H", 0.8333, 0.5, 0.3495], ["H", 0.0, 0.8333, 0.3495], ["H", 0.0, 0.3333, 0.3495], ["Si", 0.9976, 0.4995, 0.0006], ["Si", 0.1679, 0.8353, 0.0005], ["Si", 0.0015, 0.0019, 0.9994], ["Si", 0.165, 0.3337, 0.9993], ["Si", 0.3325, 0.6705, 0.9995], ["Si", 0.3336, 0.1681, 0.0015], ["Si", 0.4985, 0.5034, 0.998], ["Si", 0.6691, 0.835, 0.9994], ["Si", 0.5003, 0.0033, 0.0004], ["Si", 0.6672, 0.3386, 0.9991], ["Si", 0.8315, 0.6681, 0.999], ["Si", 0.8303, 0.1656, 0.0006], ["C", 0.1662, 0.668, 0.0142], ["C", 0.3338, 0.0013, 0.0147], ["C", 0.1669, 0.168, 0.0142], ["C", 0.3331, 0.503, 0.0131], ["C", 0.5014, 0.8362, 0.0133], ["C", 0.5001, 0.3375, 0.0133], ["C", 0.6652, 0.6669, 0.0136], ["C", 0.834, 0.0009, 0.014], ["C", 0.6654, 0.1705, 0.0138], ["C", 0.8319, 0.5024, 0.0139], ["C", 0.9994, 0.8333, 0.0133], ["C", 0.9979, 0.3323, 0.0139], ["Si", 0.1667, 0.6669, 0.0562], ["Si", 0.3334, 0.0, 0.0566], ["Si", 0.1664, 0.1669, 0.0562], ["Si", 0.3336, 0.5007, 0.0557], ["Si", 0.5003, 0.8337, 0.0559], ["Si", 0.5003, 0.3347, 0.0559], ["Si", 0.6662, 0.6664, 0.0558], ["Si", 0.8335, 0.0001, 0.0561], ["Si", 0.6664, 0.1677, 0.0562], ["Si", 0.8328, 0.5005, 0.0561], ["Si", 0.9996, 0.8329, 0.0559], ["Si", 0.9997, 0.3329, 0.0561], ["C", 0.1667, 0.5, 0.0703], ["C", 0.3333, 0.8333, 0.0703], ["C", 0.1667, 1.0, 0.0703], ["C", 0.3333, 0.3333, 0.0703], ["C", 0.5, 0.6667, 0.0703], ["C", 0.5, 0.1667, 0.0703], ["C", 0.6667, 0.5, 0.0703], ["C", 0.8333, 0.8333, 0.0703], ["C", 0.6667, 1.0, 0.0703], ["C", 0.8333, 0.3333, 0.0703], ["C", 0.0, 0.6667, 0.0703], ["C", 0.0, 0.1667, 0.0703], ["Si", 0.1667, 0.5, 0.1126], ["Si", 0.3333, 0.8333, 0.1126], ["Si", 0.1667, 1.0, 0.1126], ["Si", 0.3333, 0.3333, 0.1126], ["Si", 0.5, 0.6667, 0.1126], ["Si", 0.5, 0.1667, 0.1126], ["Si", 0.6667, 0.5, 0.1126], ["Si", 0.8333, 0.8333, 0.1126], ["Si", 0.6667, 1.0, 0.1126], ["Si", 0.8333, 0.3333, 0.1126], ["Si", 0.0, 0.6667, 0.1126], ["Si", 0.0, 0.1667, 0.1126], ["C", 0.1667, 0.6667, 0.1267], ["C", 0.3333, 0.0, 0.1267], ["C", 0.1667, 0.1667, 0.1267], ["C", 0.3333, 0.5, 0.1267], ["C", 0.5, 0.8333, 0.1267], ["C", 0.5, 0.3333, 0.1267], ["C", 0.6667, 0.6667, 0.1267], ["C", 0.8333, 0.0, 0.1267], ["C", 0.6667, 0.1667, 0.1267], ["C", 0.8333, 0.5, 0.1267], ["C", 0.0, 0.8333, 0.1267], ["C", 0.0, 0.3333, 0.1267], ["Si", 0.1667, 0.6667, 0.1689], ["Si", 0.3333, 0.0, 0.1689], ["Si", 0.1667, 0.1667, 0.1689], ["Si", 0.3333, 0.5, 0.1689], ["Si", 0.5, 0.8333, 0.1689], ["Si", 0.5, 0.3333, 0.1689], ["Si", 0.6667, 0.6667, 0.1689], ["Si", 0.8333, 0.0, 0.1689], ["Si", 0.6667, 0.1667, 0.1689], ["Si", 0.8333, 0.5, 0.1689], ["Si", 0.0, 0.8333, 0.1689], ["Si", 0.0, 0.3333, 0.1689], ["C", 1.0, 0.5, 0.1829], ["C", 0.1667, 0.8333, 0.1829], ["C", 0.0, 0.0, 0.1829], ["C", 0.1667, 0.3333, 0.1829], ["C", 0.3333, 0.6667, 0.1829], ["C", 0.3333, 0.1667, 0.1829], ["C", 0.5, 0.5, 0.1829], ["C", 0.6667, 0.8333, 0.1829], ["C", 0.5, 1.0, 0.1829], ["C", 0.6667, 0.3333, 0.1829], ["C", 0.8333, 0.6667, 0.1829], ["C", 0.8333, 0.1667, 0.1829], ["Si", 1.0, 0.5, 0.2252], ["Si", 0.1667, 0.8333, 0.2252], ["Si", 0.0, 0.0, 0.2252], ["Si", 0.1667, 0.3333, 0.2252], ["Si", 0.3333, 0.6667, 0.2252], ["Si", 0.3333, 0.1667, 0.2252], ["Si", 0.5, 0.5, 0.2252], ["Si", 0.6667, 0.8333, 0.2252], ["Si", 0.5, 1.0, 0.2252], ["Si", 0.6667, 0.3333, 0.2252], ["Si", 0.8333, 0.6667, 0.2252], ["Si", 0.8333, 0.1667, 0.2252], ["C", 0.1667, 0.6667, 0.2393], ["C", 0.3333, 0.0, 0.2393], ["C", 0.1667, 0.1667, 0.2393], ["C", 0.3333, 0.5, 0.2393], ["C", 0.5, 0.8333, 0.2393], ["C", 0.5, 0.3333, 0.2393], ["C", 0.6667, 0.6667, 0.2393], ["C", 0.8333, 0.0, 0.2393], ["C", 0.6667, 0.1667, 0.2393], ["C", 0.8333, 0.5, 0.2393], ["C", 0.0, 0.8333, 0.2393], ["C", 0.0, 0.3333, 0.2393], ["H", 0.1667, 0.6667, 0.2632], ["H", 0.3333, 0.0, 0.2632], ["H", 0.1667, 0.1667, 0.2632], ["H", 0.3333, 0.5, 0.2632], ["H", 0.5, 0.8333, 0.2632], ["H", 0.5, 0.3333, 0.2632], ["H", 0.6667, 0.6667, 0.2632], ["H", 0.8333, 0.0, 0.2632], ["H", 0.6667, 0.1667, 0.2632], ["H", 0.8333, 0.5, 0.2632], ["H", 0.0, 0.8333, 0.2632], ["H", 0.0, 0.3333, 0.2632], ["O", 0.4008, 0.555, 0.7052], ["O", 0.2488, 0.0955, 0.9121], ["O", 0.5617, 0.9487, 0.7082], ["Y", 0.0264, 0.6348, 0.6792], ["O", 0.7311, 0.899, 0.8458], ["O", 0.8592, 0.6737, 0.6517], ["O", 0.0731, 0.4865, 0.7089], ["O", 0.338, 0.1617, 0.9645], ["O", 0.1607, 0.0071, 0.7176], ["O", 0.2234, 0.8291, 0.9088], ["Y", 0.4704, 0.2199, 0.8699], ["Y", 0.308, 0.9921, 0.6813], ["O", 0.5275, 0.4763, 0.7682], ["O", 0.8149, 0.2133, 0.715], ["Y", 0.2383, 0.0425, 0.8084], ["O", 0.0897, 0.6128, 0.8692], ["Ta", 0.0714, 0.1799, 0.8642], ["Y", 0.653, 0.1818, 0.68], ["O", 0.3286, 0.1625, 0.6498], ["O", 0.8927, 0.4454, 0.8143], ["O", 0.628, 0.0856, 0.7594], ["O", 0.6744, 0.6697, 0.9094], ["Ta", 0.1255, 0.8156, 0.8713], ["O", 0.9955, 0.4999, 0.9648], ["Y", 0.5027, 0.7527, 0.678], ["Y", 0.4542, 0.8652, 0.7718], ["O", 0.0318, 0.3286, 0.8575], ["O", 0.1865, 0.8483, 0.9636], ["O", 0.2771, 0.2179, 0.7754], ["Y", 0.502, 0.7124, 0.9287], ["O", 0.8172, 0.6634, 0.9619], ["O", 0.9574, 0.812, 0.8806], ["Y", 0.8466, 0.9231, 0.8015], ["O", 0.8447, 0.5243, 0.9101], ["O", 0.8144, 0.2645, 0.909], ["Y", 0.7067, 0.6665, 0.7503], ["O", 0.7109, 0.3806, 0.7626], ["O", 0.1247, 0.3695, 0.7626], ["Y", 0.0894, 0.1417, 0.7463], ["O", 0.8808, 0.0997, 0.7669], ["Ta", 0.6922, 0.5037, 0.9325], ["O", 0.9783, 0.0858, 0.8979], ["Y", 0.8585, 0.2999, 0.7604], ["O", 0.5236, 0.3728, 0.9102], ["Y", 0.3002, 0.3194, 0.9296], ["O", 0.4785, 0.8916, 0.8197], ["Y", 0.661, 0.4381, 0.8064], ["O", 0.1908, 0.3041, 0.7106], ["O", 0.6632, 0.8449, 0.7662], ["Y", 0.0031, 0.2596, 0.6778], ["O", 0.0503, 0.0704, 0.8287], ["O", 0.6732, 0.9546, 0.9122], ["Ta", 0.6803, 0.1149, 0.9307], ["O", 0.4994, 0.5047, 0.9605], ["O", 0.8125, 0.1597, 0.6496], ["Y", 0.1407, 0.6058, 0.9316], ["O", 0.0048, 0.0267, 0.6498], ["O", 0.1572, 0.8283, 0.6503], ["O", 0.0175, 0.9148, 0.7709], ["O", 0.6614, 0.3385, 0.6503], ["Y", 0.3419, 0.4543, 0.7918], ["Ta", 0.3213, 0.0094, 0.9363], ["Y", 0.4824, 0.2137, 0.7542], ["O", 0.464, 0.2266, 0.817], ["O", 0.285, 0.523, 0.9116], ["O", 0.4894, 0.9985, 0.6516], ["O", 0.6342, 0.1322, 0.8601], ["O", 0.9228, 0.7208, 0.7201], ["O", 0.4523, 0.7699, 0.8782], ["Ta", 0.1087, 0.8399, 0.7414], ["O", 0.9127, 0.0462, 0.7092], ["Ta", 0.5792, 0.9355, 0.8551], ["O", 0.1918, 0.3377, 0.6492], ["Ta", 0.23, 0.4934, 0.7284], ["O", 0.6919, 0.7952, 0.7128], ["O", 0.9932, 0.4662, 0.6497], ["Y", 0.8686, 0.8536, 0.6793], ["O", 0.1681, 0.3315, 0.9635], ["O", 0.5081, 0.528, 0.6497], ["O", 0.4984, 0.0142, 0.963], ["O", 0.6906, 0.8384, 0.6495], ["Ta", 0.0724, 0.6127, 0.8081], ["Y", 0.8639, 0.8929, 0.9274], ["O", 0.6705, 0.3528, 0.9619], ["O", 0.0696, 0.6561, 0.7683], ["Y", 0.6799, 0.6559, 0.8577], ["Y", 0.8576, 0.397, 0.8697], ["O", 0.0009, 0.9967, 0.9634], ["O", 0.3184, 0.6712, 0.65], ["O", 0.2182, 0.5708, 0.8153], ["O", 0.4613, 0.5405, 0.8363], ["O", 0.3479, 0.6314, 0.7589], ["O", 0.6724, 0.8314, 0.963], ["O", 0.8035, 0.1493, 0.9642], ["O", 0.209, 0.7909, 0.7118], ["O", 0.2671, 0.299, 0.8728], ["Y", 0.2815, 0.5387, 0.8629], ["Y", 0.3789, 0.3529, 0.6784], ["O", 0.4987, 0.0956, 0.9123], ["O", 0.2713, 0.0021, 0.8575], ["O", 0.7617, 0.6858, 0.8061], ["O", 0.3322, 0.6813, 0.9626], ["O", 0.6846, 0.4476, 0.8556], ["Ta", 0.7331, 0.993, 0.7312], ["O", 0.3006, 0.9545, 0.7672], ["O", 0.4712, 0.2074, 0.7058], ["O", 0.1018, 0.7867, 0.8255]]}, "structure_after_r2scan": {"lattice_angstrom": [[9.228, 5.328, 0.0], [-9.228, 5.328, 0.0], [0.0, 0.0, 44.723]], "sites_fractional": [["Si", 0.9973, 0.4903, 0.6126], ["Si", 0.1633, 0.8311, 0.6129], ["Si", 0.0022, 0.0069, 0.6131], ["Si", 0.1744, 0.3351, 0.6125], ["Si", 0.3285, 0.6664, 0.6137], ["Si", 0.3317, 0.1637, 0.6126], ["Si", 0.503, 0.507, 0.6129], ["Si", 0.6738, 0.8343, 0.6125], ["Si", 0.4991, 0.9993, 0.6135], ["Si", 0.6647, 0.335, 0.614], ["Si", 0.8383, 0.6644, 0.6141], ["Si", 0.8293, 0.1644, 0.6121], ["C", 0.1623, 0.664, 0.5991], ["C", 0.3322, 0.9971, 0.5992], ["C", 0.169, 0.1672, 0.5983], ["C", 0.3352, 0.504, 0.5987], ["C", 0.5019, 0.8329, 0.6003], ["C", 0.4982, 0.3348, 0.5998], ["C", 0.6724, 0.6673, 0.5991], ["C", 0.8344, 0.0015, 0.5983], ["C", 0.6641, 0.1671, 0.5991], ["C", 0.8336, 0.4977, 0.5992], ["C", 0.9998, 0.836, 0.5997], ["C", 0.0017, 0.3283, 0.5988], ["Si", 0.1657, 0.666, 0.5568], ["Si", 0.333, 0.9993, 0.5567], ["Si", 0.1669, 0.1666, 0.5564], ["Si", 0.3336, 0.5008, 0.5566], ["Si", 0.5004, 0.8332, 0.5571], ["Si", 0.4995, 0.3337, 0.557], ["Si", 0.668, 0.6665, 0.5567], ["Si", 0.8336, 0.0002, 0.5563], ["Si", 0.6659, 0.1667, 0.5568], ["Si", 0.8331, 0.4996, 0.5569], ["Si", 0.9997, 0.8338, 0.557], ["Si", 0.0004, 0.3322, 0.5565], ["C", 0.1667, 0.5, 0.5425], ["C", 0.3333, 0.8333, 0.5425], ["C", 0.1667, 1.0, 0.5425], ["C", 0.3333, 0.3333, 0.5425], ["C", 0.5, 0.6667, 0.5425], ["C", 0.5, 0.1667, 0.5425], ["C", 0.6667, 0.5, 0.5425], ["C", 0.8333, 0.8333, 0.5425], ["C", 0.6667, 1.0, 0.5425], ["C", 0.8333, 0.3333, 0.5425], ["C", 0.0, 0.6667, 0.5425], ["C", 0.0, 0.1667, 0.5425], ["Si", 0.1667, 0.5, 0.5002], ["Si", 0.3333, 0.8333, 0.5002], ["Si", 0.1667, 1.0, 0.5002], ["Si", 0.3333, 0.3333, 0.5002], ["Si", 0.5, 0.6667, 0.5002], ["Si", 0.5, 0.1667, 0.5002], ["Si", 0.6667, 0.5, 0.5002], ["Si", 0.8333, 0.8333, 0.5002], ["Si", 0.6667, 1.0, 0.5002], ["Si", 0.8333, 0.3333, 0.5002], ["Si", 0.0, 0.6667, 0.5002], ["Si", 0.0, 0.1667, 0.5002], ["C", 0.1667, 0.6667, 0.4861], ["C", 0.3333, 0.0, 0.4861], ["C", 0.1667, 0.1667, 0.4861], ["C", 0.3333, 0.5, 0.4861], ["C", 0.5, 0.8333, 0.4861], ["C", 0.5, 0.3333, 0.4861], ["C", 0.6667, 0.6667, 0.4861], ["C", 0.8333, 0.0, 0.4861], ["C", 0.6667, 0.1667, 0.4861], ["C", 0.8333, 0.5, 0.4861], ["C", 0.0, 0.8333, 0.4861], ["C", 0.0, 0.3333, 0.4861], ["Si", 0.1667, 0.6667, 0.4439], ["Si", 0.3333, 0.0, 0.4439], ["Si", 0.1667, 0.1667, 0.4439], ["Si", 0.3333, 0.5, 0.4439], ["Si", 0.5, 0.8333, 0.4439], ["Si", 0.5, 0.3333, 0.4439], ["Si", 0.6667, 0.6667, 0.4439], ["Si", 0.8333, 0.0, 0.4439], ["Si", 0.6667, 0.1667, 0.4439], ["Si", 0.8333, 0.5, 0.4439], ["Si", 0.0, 0.8333, 0.4439], ["Si", 0.0, 0.3333, 0.4439], ["C", 1.0, 0.5, 0.4299], ["C", 0.1667, 0.8333, 0.4299], ["C", 0.0, 0.0, 0.4299], ["C", 0.1667, 0.3333, 0.4299], ["C", 0.3333, 0.6667, 0.4299], ["C", 0.3333, 0.1667, 0.4299], ["C", 0.5, 0.5, 0.4299], ["C", 0.6667, 0.8333, 0.4299], ["C", 0.5, 1.0, 0.4299], ["C", 0.6667, 0.3333, 0.4299], ["C", 0.8333, 0.6667, 0.4299], ["C", 0.8333, 0.1667, 0.4299], ["Si", 1.0, 0.5, 0.3876], ["Si", 0.1667, 0.8333, 0.3876], ["Si", 0.0, 0.0, 0.3876], ["Si", 0.1667, 0.3333, 0.3876], ["Si", 0.3333, 0.6667, 0.3876], ["Si", 0.3333, 0.1667, 0.3876], ["Si", 0.5, 0.5, 0.3876], ["Si", 0.6667, 0.8333, 0.3876], ["Si", 0.5, 1.0, 0.3876], ["Si", 0.6667, 0.3333, 0.3876], ["Si", 0.8333, 0.6667, 0.3876], ["Si", 0.8333, 0.1667, 0.3876], ["C", 0.1667, 0.6667, 0.3735], ["C", 0.3333, 0.0, 0.3735], ["C", 0.1667, 0.1667, 0.3735], ["C", 0.3333, 0.5, 0.3735], ["C", 0.5, 0.8333, 0.3735], ["C", 0.5, 0.3333, 0.3735], ["C", 0.6667, 0.6667, 0.3735], ["C", 0.8333, 0.0, 0.3735], ["C", 0.6667, 0.1667, 0.3735], ["C", 0.8333, 0.5, 0.3735], ["C", 0.0, 0.8333, 0.3735], ["C", 0.0, 0.3333, 0.3735], ["H", 0.1667, 0.6667, 0.3495], ["H", 0.3333, 0.0, 0.3495], ["H", 0.1667, 0.1667, 0.3495], ["H", 0.3333, 0.5, 0.3495], ["H", 0.5, 0.8333, 0.3495], ["H", 0.5, 0.3333, 0.3495], ["H", 0.6667, 0.6667, 0.3495], ["H", 0.8333, 0.0, 0.3495], ["H", 0.6667, 0.1667, 0.3495], ["H", 0.8333, 0.5, 0.3495], ["H", 0.0, 0.8333, 0.3495], ["H", 0.0, 0.3333, 0.3495], ["Si", 0.9968, 0.4977, 0.0006], ["Si", 0.167, 0.833, 0.0005], ["Si", 0.0016, 0.0006, 0.9996], ["Si", 0.1649, 0.3325, 0.9991], ["Si", 0.3325, 0.6684, 0.9997], ["Si", 0.3332, 0.1653, 0.0012], ["Si", 0.4981, 0.5011, 0.9981], ["Si", 0.6683, 0.8335, 0.9995], ["Si", 0.4995, 0.0014, 0.0005], ["Si", 0.6672, 0.3367, 0.9992], ["Si", 0.8312, 0.6665, 0.999], ["Si", 0.8299, 0.1635, 0.0005], ["C", 0.1658, 0.6661, 0.014], ["C", 0.3331, 0.9993, 0.0146], ["C", 0.1673, 0.167, 0.0139], ["C", 0.3329, 0.5012, 0.013], ["C", 0.501, 0.8348, 0.0132], ["C", 0.4997, 0.3351, 0.013], ["C", 0.665, 0.6657, 0.0133], ["C", 0.8337, 0.9994, 0.0139], ["C", 0.6653, 0.1689, 0.0136], ["C", 0.8317, 0.5011, 0.0139], ["C", 0.9992, 0.8319, 0.0132], ["C", 0.9975, 0.3306, 0.0137], ["Si", 0.1665, 0.6665, 0.0562], ["Si", 0.3332, 0.9996, 0.0566], ["Si", 0.1666, 0.1667, 0.0561], ["Si", 0.3335, 0.5002, 0.0557], ["Si", 0.5003, 0.8335, 0.056], ["Si", 0.5001, 0.3342, 0.0559], ["Si", 0.666, 0.6661, 0.0558], ["Si", 0.8335, 0.9997, 0.0561], ["Si", 0.6664, 0.1674, 0.0562], ["Si", 0.8327, 0.5002, 0.0561], ["Si", 0.9995, 0.8325, 0.0559], ["Si", 0.9995, 0.3324, 0.056], ["C", 0.1667, 0.5, 0.0703], ["C", 0.3333, 0.8333, 0.0703], ["C", 0.1667, 1.0, 0.0703], ["C", 0.3333, 0.3333, 0.0703], ["C", 0.5, 0.6667, 0.0703], ["C", 0.5, 0.1667, 0.0703], ["C", 0.6667, 0.5, 0.0703], ["C", 0.8333, 0.8333, 0.0703], ["C", 0.6667, 1.0, 0.0703], ["C", 0.8333, 0.3333, 0.0703], ["C", 0.0, 0.6667, 0.0703], ["C", 0.0, 0.1667, 0.0703], ["Si", 0.1667, 0.5, 0.1126], ["Si", 0.3333, 0.8333, 0.1126], ["Si", 0.1667, 1.0, 0.1126], ["Si", 0.3333, 0.3333, 0.1126], ["Si", 0.5, 0.6667, 0.1126], ["Si", 0.5, 0.1667, 0.1126], ["Si", 0.6667, 0.5, 0.1126], ["Si", 0.8333, 0.8333, 0.1126], ["Si", 0.6667, 1.0, 0.1126], ["Si", 0.8333, 0.3333, 0.1126], ["Si", 0.0, 0.6667, 0.1126], ["Si", 0.0, 0.1667, 0.1126], ["C", 0.1667, 0.6667, 0.1267], ["C", 0.3333, 0.0, 0.1267], ["C", 0.1667, 0.1667, 0.1267], ["C", 0.3333, 0.5, 0.1267], ["C", 0.5, 0.8333, 0.1267], ["C", 0.5, 0.3333, 0.1267], ["C", 0.6667, 0.6667, 0.1267], ["C", 0.8333, 0.0, 0.1267], ["C", 0.6667, 0.1667, 0.1267], ["C", 0.8333, 0.5, 0.1267], ["C", 0.0, 0.8333, 0.1267], ["C", 0.0, 0.3333, 0.1267], ["Si", 0.1667, 0.6667, 0.1689], ["Si", 0.3333, 0.0, 0.1689], ["Si", 0.1667, 0.1667, 0.1689], ["Si", 0.3333, 0.5, 0.1689], ["Si", 0.5, 0.8333, 0.1689], ["Si", 0.5, 0.3333, 0.1689], ["Si", 0.6667, 0.6667, 0.1689], ["Si", 0.8333, 0.0, 0.1689], ["Si", 0.6667, 0.1667, 0.1689], ["Si", 0.8333, 0.5, 0.1689], ["Si", 0.0, 0.8333, 0.1689], ["Si", 0.0, 0.3333, 0.1689], ["C", 1.0, 0.5, 0.1829], ["C", 0.1667, 0.8333, 0.1829], ["C", 0.0, 0.0, 0.1829], ["C", 0.1667, 0.3333, 0.1829], ["C", 0.3333, 0.6667, 0.1829], ["C", 0.3333, 0.1667, 0.1829], ["C", 0.5, 0.5, 0.1829], ["C", 0.6667, 0.8333, 0.1829], ["C", 0.5, 1.0, 0.1829], ["C", 0.6667, 0.3333, 0.1829], ["C", 0.8333, 0.6667, 0.1829], ["C", 0.8333, 0.1667, 0.1829], ["Si", 1.0, 0.5, 0.2252], ["Si", 0.1667, 0.8333, 0.2252], ["Si", 0.0, 0.0, 0.2252], ["Si", 0.1667, 0.3333, 0.2252], ["Si", 0.3333, 0.6667, 0.2252], ["Si", 0.3333, 0.1667, 0.2252], ["Si", 0.5, 0.5, 0.2252], ["Si", 0.6667, 0.8333, 0.2252], ["Si", 0.5, 1.0, 0.2252], ["Si", 0.6667, 0.3333, 0.2252], ["Si", 0.8333, 0.6667, 0.2252], ["Si", 0.8333, 0.1667, 0.2252], ["C", 0.1667, 0.6667, 0.2393], ["C", 0.3333, 0.0, 0.2393], ["C", 0.1667, 0.1667, 0.2393], ["C", 0.3333, 0.5, 0.2393], ["C", 0.5, 0.8333, 0.2393], ["C", 0.5, 0.3333, 0.2393], ["C", 0.6667, 0.6667, 0.2393], ["C", 0.8333, 0.0, 0.2393], ["C", 0.6667, 0.1667, 0.2393], ["C", 0.8333, 0.5, 0.2393], ["C", 0.0, 0.8333, 0.2393], ["C", 0.0, 0.3333, 0.2393], ["H", 0.1667, 0.6667, 0.2632], ["H", 0.3333, 0.0, 0.2632], ["H", 0.1667, 0.1667, 0.2632], ["H", 0.3333, 0.5, 0.2632], ["H", 0.5, 0.8333, 0.2632], ["H", 0.5, 0.3333, 0.2632], ["H", 0.6667, 0.6667, 0.2632], ["H", 0.8333, 0.0, 0.2632], ["H", 0.6667, 0.1667, 0.2632], ["H", 0.8333, 0.5, 0.2632], ["H", 0.0, 0.8333, 0.2632], ["H", 0.0, 0.3333, 0.2632], ["O", 0.4037, 0.539, 0.7051], ["O", 0.2437, 0.0865, 0.9121], ["O", 0.5738, 0.9406, 0.7052], ["Y", 0.0354, 0.6291, 0.6789], ["O", 0.7373, 0.8909, 0.8463], ["O", 0.8598, 0.6669, 0.6512], ["O", 0.0807, 0.4782, 0.7088], ["O", 0.3377, 0.1555, 0.964], ["O", 0.1663, 0.9937, 0.7184], ["O", 0.2159, 0.8154, 0.9079], ["Y", 0.4725, 0.2136, 0.8695], ["Y", 0.3137, 0.9852, 0.6811], ["O", 0.5357, 0.463, 0.7678], ["O", 0.8202, 0.2004, 0.7154], ["Y", 0.2412, 0.0327, 0.8083], ["O", 0.0878, 0.6036, 0.8632], ["Ta", 0.0729, 0.1685, 0.8642], ["Y", 0.6606, 0.1783, 0.6794], ["O", 0.3244, 0.1537, 0.6496], ["O", 0.8958, 0.4322, 0.8143], ["O", 0.6227, 0.0587, 0.7584], ["O", 0.6784, 0.6657, 0.9097], ["Ta", 0.1243, 0.8068, 0.8695], ["O", 0.9925, 0.4966, 0.9647], ["Y", 0.5035, 0.7338, 0.6773], ["Y", 0.4534, 0.845, 0.7748], ["O", 0.0329, 0.3166, 0.8578], ["O", 0.1844, 0.8418, 0.9634], ["O", 0.2835, 0.2057, 0.7746], ["Y", 0.5007, 0.6999, 0.9291], ["O", 0.8175, 0.6616, 0.9617], ["O", 0.9501, 0.7957, 0.8753], ["Y", 0.8503, 0.9115, 0.8017], ["O", 0.8457, 0.5203, 0.9091], ["O", 0.8075, 0.2574, 0.9096], ["Y", 0.7143, 0.6563, 0.7507], ["O", 0.7109, 0.3555, 0.7632], ["O", 0.1266, 0.3522, 0.7623], ["Y", 0.0912, 0.1249, 0.7466], ["O", 0.8816, 0.0848, 0.7673], ["Ta", 0.6956, 0.4998, 0.9324], ["O", 0.9769, 0.0732, 0.8976], ["Y", 0.8656, 0.2852, 0.7607], ["O", 0.5264, 0.3699, 0.9098], ["Y", 0.3001, 0.3118, 0.9303], ["O", 0.4856, 0.8814, 0.8224], ["Y", 0.6657, 0.4248, 0.8061], ["O", 0.1947, 0.2879, 0.7105], ["O", 0.6653, 0.8298, 0.7662], ["Y", 0.0041, 0.2299, 0.6775], ["O", 0.0554, 0.0676, 0.8276], ["O", 0.6698, 0.9495, 0.9106], ["Ta", 0.6754, 0.1062, 0.9312], ["O", 0.499, 0.5014, 0.9602], ["O", 0.8173, 0.1595, 0.649], ["Y", 0.1439, 0.5964, 0.9328], ["O", 0.0012, 0.0254, 0.6499], ["O", 0.1566, 0.8264, 0.6503], ["O", 0.0212, 0.903, 0.771], ["O", 0.6584, 0.3344, 0.6504], ["Y", 0.3487, 0.4385, 0.7914], ["Ta", 0.3164, 0.9999, 0.936], ["Y", 0.4832, 0.1944, 0.7538], ["O", 0.466, 0.2169, 0.8176], ["O", 0.2854, 0.5128, 0.9114], ["O", 0.4929, 0.0018, 0.6508], ["O", 0.6427, 0.1265, 0.8598], ["O", 0.9297, 0.7056, 0.7209], ["O", 0.4558, 0.7553, 0.8787], ["Ta", 0.1157, 0.825, 0.7421], ["O", 0.9139, 0.0296, 0.7097], ["Ta", 0.5888, 0.9281, 0.8576], ["O", 0.1932, 0.3343, 0.6491], ["Ta", 0.2321, 0.4764, 0.7283], ["O", 0.6939, 0.7788, 0.7126], ["O", 0.9919, 0.4654, 0.6488], ["Y", 0.8698, 0.8423, 0.6786], ["O", 0.1682, 0.3321, 0.9631], ["O", 0.5064, 0.5265, 0.6495], ["O", 0.4962, 0.0101, 0.9629], ["O", 0.6937, 0.8346, 0.6493], ["Ta", 0.0787, 0.6, 0.8111], ["Y", 0.8593, 0.8901, 0.9292], ["O", 0.671, 0.3497, 0.9618], ["O", 0.081, 0.6494, 0.7708], ["Y", 0.6906, 0.6465, 0.8583], ["Y", 0.8562, 0.3824, 0.8692], ["O", 0.0032, 0.9965, 0.9635], ["O", 0.3193, 0.6721, 0.65], ["O", 0.227, 0.5579, 0.8148], ["O", 0.4691, 0.5286, 0.8359], ["O", 0.3533, 0.615, 0.7586], ["O", 0.6708, 0.8309, 0.9627], ["O", 0.8018, 0.1419, 0.964], ["O", 0.2177, 0.7818, 0.712], ["O", 0.2688, 0.2901, 0.8724], ["Y", 0.2909, 0.5274, 0.8624], ["Y", 0.3846, 0.3448, 0.6777], ["O", 0.4933, 0.0831, 0.9115], ["O", 0.2691, 0.9968, 0.8577], ["O", 0.7659, 0.6737, 0.8059], ["O", 0.3335, 0.6773, 0.9626], ["O", 0.6866, 0.4346, 0.8553], ["Ta", 0.7304, 0.9765, 0.7311], ["O", 0.3066, 0.9427, 0.7679], ["O", 0.477, 0.1965, 0.7054], ["O", 0.115, 0.7866, 0.824]]}, "definitions": "The barrier for holes is the channel's valence edge less the insulator's, and that for electrons is the insulator's conduction edge less the channel's. By our own rule, the glass's valence edge passes over one filled level for every 20 anions, which in oxides usually puts it 0.2 to 0.7 eV under the highest, and with nitrogen can put it further. Its conduction edge passes over up to as many empty levels that are spread over fewer than ten atoms.", "run_times": ["r²SCAN and HSE06 on the channel's crystal (8 atoms): 8 s on 16 vCPUs (Intel Xeon).", "melt, quench and vibrations of the glass with PET-MAD, 6 runs (101 atoms): 1,270 to 1,423 s each on 4 vCPUs (AMD EPYC).", "r²SCAN relaxation of the glass in the DFT code, 6 runs (101 atoms): 115 to 1,038 s each on 16 vCPUs (AMD EPYC, Intel Xeon).", "levels of the glass in the DFT code, once with HSE06 and twice with dielectric-dependent PBE0, 6 runs (101 atoms): 307 to 433 s each on 16 vCPUs (Intel Xeon).", "melt and quench of the insulator on the channel with PET-MAD, 10 runs (275 atoms): 508 to 1,639 s each on 16 vCPUs (AMD EPYC, Intel Xeon).", "r²SCAN relaxation of the stack in the DFT code, 10 runs (371 atoms): 217 to 518 s each on 16 vCPUs (Intel Xeon)."]}